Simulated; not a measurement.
{"formula": "ZnGa4Al15", "space_group": "P4/mmm", "property": "Bader charges", "method": {"name": "r²SCAN, with Bader's analysis of the density", "program": "our DFT code", "known_error": "In our tests on over 100 crystals, our DFT code's and VASP's mean charges of an element differed by 0.01 e in the median, and by about 0.3 e at most, in perchlorates, where our DFT code's match a calculation with all the electrons."}, "notes": ["Sites are numbered by element in the order of the structure's list, and are given only where an element's atoms differ by 0.05 e or more.", "A Bader charge is not an oxidation state: in a salt it's usually smaller, and in an alloy it also counts how the atoms share the space.", "Our own script averages the atoms' charges, and gives any maximum of the density on a bond between two like atoms of a non-metal or metalloid to those atoms.", "Electrons between the atoms, as in an electride, count as an atom's unless the density has a maximum there."], "values": {"mean_charges_e": {"Zn": -0.61, "Ga": -0.88, "Al": 0.28}, "charges_of_unlike_sites_e": {"Al1": 0.2, "Al2": 0.29, "Al3": 0.3, "Al4": 0.3, "Al5": 0.25, "Al6": 0.29}, "mean_basin_volumes_Å3": {"Zn": 17.3, "Ga": 20.0, "Al": 14.9}}, "structure": {"cell": {"a": 4.001, "c": 20.024}, "sites": [["Zn", "1a", 0, 0, 0], ["Ga", "2g", 0, 0, 0.1992], ["Ga", "2g", 0, 0, 0.3996], ["Al", "1c", 0.5, 0.5, 0], ["Al", "2e", 0, 0.5, 0.5], ["Al", "2h", 0.5, 0.5, 0.1986], ["Al", "2h", 0.5, 0.5, 0.3994], ["Al", "4i", 0, 0.5, 0.098], ["Al", "4i", 0, 0.5, 0.2991]], "relaxed_in": "r²SCAN", "starting_structure": "a calculated one from the Alexandria database"}, "ground_state": {"method": "r²SCAN", "program": "our DFT code", "energy_above_hull_meV_per_atom": 51, "magnetic_order": "none"}, "run_times": {"this_property": ["Our DFT code, r²SCAN single point with Bader charges (20 atoms, 676 k-points): 19 s on 16 vCPUs (AMD EPYC)."]}}